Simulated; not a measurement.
{"formula": "InGaP2", "space_group": "P-4m2", "property": "point defect", "of": {"defect": "P on Ga's site"}, "method": {"name": "r²SCAN supercell at one k-point, searched from several starting structures in PBEsol, corrected for its size, and set against HSE06's band edges, with the energies of the states that are stable or nearly so from a larger supercell of 96 atoms", "program": "VASP 6.6.1, with our DFT code for the band edges and the permittivity, and pydefect 0.10.1 for the correction", "known_error": "This sort of defect wasn't checked systematically, but donors' levels deeper than 0.1 eV were 0.4 eV from measured ones on average, and anion vacancies' 0.6 eV; formation energies were 0.5 eV off for Schottky and Frenkel pairs, nearly all in halides, and a like calculation of neutral oxygen vacancies was 0.8 eV off; those tests had no larger supercell."}, "notes": ["Charges from +2 to −2 were calculated, in a supercell of 48 atoms whose images lie 10.6 Å apart. There, at one mean-value k-point, away from Γ, VASP relaxed 17 defect structures with PBEsol, and then, with r²SCAN, the best at each charge that the defect held. A relaxation stops, often at its first step in the second functional, once it is predicted to gain under 4 meV more in the first or 8 meV in the second, and that gain is counted. One that runs out of steps may have up to 50 meV left. The size correction (after Kumagai and Oba) uses a static permittivity of 12.2 to 12.3 by axis.", "The remaining notes are on the crystal's structure and ground state.", "The gap in r²SCAN is typically 20 to 30% too narrow, by our tests."], "caution": "Some of these results are doubtful; see the notes after them.", "structure": {"cell": {"a": 4.002, "c": 5.718}, "sites": [["In", "1a", 0, 0, 0], ["Ga", "1c", 0.5, 0.5, 0.5], ["P", "2g", 0, 0.5, 0.2714]], "relaxed_in": "r²SCAN", "starting_structure": "an ordered model of a disordered alloy, made by putting other elements into a structure from the Materials Project or the Crystallography Open Database and relaxing it with the learned potential PET-OMat"}, "values": {"host_band_gap_eV": 1.75, "stable_charges": [2, 1, 0, -1], "transition_levels": [{"charges": "+2/+1", "above_valence_band_eV": 0.81, "below_conduction_band_eV": 0.94}, {"charges": "+1/0", "above_valence_band_eV": 1.02, "below_conduction_band_eV": 0.73}, {"charges": "0/-1", "above_valence_band_eV": 1.68, "below_conduction_band_eV": 0.07}], "formation_energy_with_fermi_level_at_valence_band_top_eV": {"+2": 0.1, "+1": 0.92, "0": 1.94, "-1": 3.62, "-2": 5.71}, "formation_energy_with_fermi_level_in_mid_gap_eV": 1.79, "growth_for_these_energies": {"favours_the_defect": "most", "chemical_potentials_from_elements_at_0_K_eV": {"P": 0.0, "Ga": -1.05}, "in_equilibrium_with": ["the phases into which the crystal would decompose, in its place", "elemental P", "solid InP from the Materials Project"]}, "opposite_growth": {"chemical_potentials_from_elements_at_0_K_eV": {"P": -0.76, "Ga": -0.3}, "in_equilibrium_with": ["the phases into which the crystal would decompose, in its place", "elemental In", "solid GaP from the Materials Project"], "adds_to_formation_energy_eV": 1.51}, "unpaired_electrons": {"+2": 0, "+1": 1, "0": 0, "-1": 1}, "capture_of_a_carrier": {"charge_before": 2, "captures": "electron", "zero_phonon_line_eV": 0.94, "relaxation_energy_eV": 0.31, "mean_phonon_energy_meV": 29, "huang_rhys_factor": 10.6, "classical_barrier_to_nonradiative_capture_eV": 0.33, "emission_peak_if_radiative_eV": 0.63, "emission_width_at_300_K_eV": 0.31}}, "ground_state": {"method": "r²SCAN", "program": "our DFT code", "energy_above_hull_meV_per_atom": 29, "magnetic_order": "none"}, "notes_on_the_results": {"notes": ["Aligned by the mean electrostatic potential, HSE06's valence-band top lies 0.25 eV below r²SCAN's, and its conduction-band bottom 0.15 eV above r²SCAN's, whose gap is 1.35 eV with the supercell's settings. Unless it is said below, a deep level stays put while those edges move, so its depth changes by that edge's shift.", "With r²SCAN, VASP also relaxed the states that are stable or nearly so in a larger supercell, of 96 atoms whose images lie 14.0 Å apart, and corrected them likewise. That changed their energies by −0.03 eV at +2, +0.12 eV at +1, +0.17 eV at 0, +0.15 eV at −1 and +0.31 eV at −2. The results include those changes, while the structures, the relaxation that follows a capture and any other state's energy are the first cell's. Counting from the valence-band top, the first cell alone gave (+2/+1) at 0.66 eV; (+1/0) at 0.97 eV; (0/−1) at 1.70 eV. A still larger cell might move (+2/+1) and the formation energy by up to as much again, either way.", "At a charge of +2, it has 4 P at 2.25 Å, where Ga had 4 P at 2.39 Å. At a charge of +1, with one unpaired electron and 61% of the atoms' spin on three P, it has 4 P at 2.27 to 2.34 Å, where Ga had 4 P at 2.39 Å. At a charge of 0, it has 4 P at 2.31 to 2.43 Å, where Ga had 4 P at 2.39 Å. At a charge of −1, with one unpaired electron and 68% of the atoms' spin on two P, it has 4 P at 2.26 to 2.69 Å, where Ga had 4 P at 2.39 Å, and lies 0.4 Å off the site.", "At a charge of −2 it or the atoms near it can rearrange, but the best such structure that was found misses being stable by 0.34 eV where it comes nearest: it has 3 P at 2.18 to 2.50 Å, where Ga had 4 P at 2.39 Å, and lies 0.8 Å off the site.", "These energies put the crystal 29 meV per atom above its competing phases of other formulas, which is within the functional's error, so it is taken as level with them, which narrows the chemical potentials' range or fixes them.", "At a charge of +2 the defect can capture an electron from the conduction-band bottom, which frees 0.94 eV. The atoms then move, by 2.7 amu^½ Å in mass-weighted distance, and give 0.31 eV to phonons, so the emission peaks at 0.63 eV. Of that relaxation, 0.04 eV is the correction for the cell's size, mostly for the ions' polarisation beyond it. The motion and its forces are only those within the cell. By the forces that set off that motion, the phonons' mean energy is 29 meV, and so the Huang–Rhys factor is 11. That makes the band 0.22 eV wide at half its height in the cold, and 0.31 eV at 300 K. The two states' parabolas cross 0.33 eV up, which is the classical barrier to capture without light. Any error in HSE06's gap passes into these energies. Stiff modes rule the phonons' mean energy, so the Huang–Rhys factor is a lower bound. In our tests in GaN, this method's emission peaks were 0.15 to 0.9 eV too low.", "The level (0/−1) lies inside r²SCAN's own conduction band, and would leave the gap if it moved with that edge to HSE06's. The level (0/−1) lies so near the conduction-band bottom that the charge −1 may not be stable. The charge +1 is stable by only 0.10 eV, which is within this method's error, so it may not be stable at all. Only the nearest neighbours are listed, so longer bonds may be left out.", "The remaining notes are on the crystal's structure and ground state.", "Another structure of this formula, one from Alexandria in space group I-42d, lies 17 meV per atom below the crystal."]}, "run_times": {"this_property": ["Our DFT code, r²SCAN single point (4 atoms, 96 k-points): 8 s on 4 vCPUs (Intel Xeon Platinum 8488C).", "Our DFT code, HSE06 single point with band energies (4 atoms, 245 k-points, bands at 1 k-point): 27 s on 16 vCPUs (AMD EPYC).", "Our DFT code, r²SCAN single point with band energies (4 atoms, 245 k-points, bands at 4 k-points): 6 s on 4 vCPUs (AMD EPYC).", "Our DFT code, r²SCAN DFPT Γ-point phonons, permittivity and Born charges with their ground state (4 atoms, 256 k-points, 864-point k-mesh for the density and further k-points of its own for the field's response): 58 s on 4 vCPUs (Intel Xeon 6975P-C).", "pydefect, finite-size charge corrections, 22 runs: 2 to 3 s each on 4 vCPUs (AMD EPYC), summing to 46 s.", "Its runs, timed or not, include those on the perfect crystal, and any on an element, but not those behind its hull of competing phases."]}}